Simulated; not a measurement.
{"formula": "AgF", "space_group": "Fm-3m", "property": "the optical frequencies, with the atoms that move in each", "method": {"name": "lattice dynamics at Γ, starting from the crystal as relaxed in HSEsol", "program": "our DFT code", "run_in": "HSEsol", "as_run": ["Our DFT code calculated the vibrations at Γ by perturbation theory in HSEsol, for the relaxed crystal."], "in_general": "The harmonic frequencies at the zone centre of the primitive cell are calculated in the ground state's own method and magnetic order, for a metal or an insulator. They leave out the longitudinal shift, anharmonicity and the rest of the zone, so they can't show that a crystal is stable. Against 15 or more crystals' measurements, r²SCAN's and HSE06's highest frequency was typically 2 or 3% off, more if soft. Our DFT code gives the force constants, or VASP the forces on displaced atoms, from which our own scripts take them. The scripts impose the crystal's symmetry and the acoustic sum rule, and find the modes."}, "notes": ["Our DFT code calculated the vibrations at Γ by perturbation theory in HSEsol, for the relaxed crystal."], "values": {"lowest_optical_vibration_at_Γ_in_cm⁻¹": 181, "highest_vibration_at_Γ_without_the_longitudinal_shift_in_cm⁻¹": 181}, "structure": {"cell": {"a": 4.897}, "sites": [["Ag", "4a", 0, 0, 0], ["F", "4b", 0.5, 0.5, 0.5]], "relaxed_in": "HSEsol", "starting_structure": "a measured one from the Crystallography Open Database"}, "notes_on_the_results": {"notes": ["Optical vibrations at Γ in cm⁻¹: 181 (×3). Its kinetic energy is 85% F and 15% Ag.", "Each element's frequency in cm⁻¹, if one of its atoms moved in every primitive cell, all in step, with the other atoms held, as a root mean square over sites and directions: Ag 70 and F 167. That leaves out the forces between an atom and its own copies, the nearest 3.5 Å away, so an atom that moved alone could be far faster. The root mean square of all the frequencies at Γ, with the three acoustic ones as zero, is 128 cm⁻¹."]}, "run_times": {"this_calculation": ["Our DFT code, HSEsol DFPT Γ-point phonons with their ground state (2 atoms, 11×11×11 k-mesh): 52 s on 16 vCPUs (Intel Xeon)."]}}